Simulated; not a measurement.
{"formula": "Zr10MnSb5", "space_group": "I422", "property": "electric field gradients and quadrupole couplings", "method": {"name": "r²SCAN", "program": "dft", "known_error": "In our tests on 74 crystals, none a known magnet or with a U, 83 quadrupole couplings lay typically 10% from the measured ones, but small ones can be far off, and in four salts with nearly degenerate d orbitals Fe's Mössbauer splittings were mostly 1.6 to 3 times too large."}, "notes": ["The gradients are for atoms at rest. Vzz is the tensor's principal value of largest size. A coupling is the size of eQVzz/h, for the isotope's tabulated quadrupole moment Q (Stone, IAEA, INDC(NDS)-0833, 2021). A site's number counts its element's sites in the structure's order.", "Spin–orbit coupling is left out, which can move the gradients at and beside Sb. In our tests it moved some heavy elements' by next to nothing, and Bi's in Bi₂Se₃ by over half.", "The gradients are those of the magnetic state, whose order, uneven filling of the orbitals or slight distortion can give a site a gradient or an asymmetry that the structure's symmetry forbids. Where it makes a site's atoms differ, the largest is given. An NQR line leaves out the hyperfine field of that order, which would split it.", "The remaining notes are on the crystal's structure and ground state.", "r²SCAN can give a metal moments that are too large, or that the real one lacks, and can choose the wrong order."], "caution": "Some of these results are doubtful; see the notes after them.", "structure": {"cell": {"a": 11.192, "c": 5.578}, "sites": [["Zr", "4c", 0, 0.5, 0], ["Zr", "16k", 0.0773, 0.2176, 0.7571], ["Mn", "2a", 0, 0, 0], ["Sb", "2b", 0, 0, 0.5], ["Sb", "8j", 0.3369, 0.8369, 0.25]], "relaxed_in": "r²SCAN", "starting_structure": "a calculated one, made by putting other elements into a structure from the Materials Project or the Crystallography Open Database and relaxing it with the learned potential PET-OMat"}, "values": {"sites": {"Zr1": {"Vzz_1e21_V_per_m2": 4.31, "asymmetry": 0.27, "isotope": "91Zr", "quadrupole_coupling_size_MHz": 18.4, "highest_NQR_line_MHz": 5.43}, "Zr2": {"Vzz_1e21_V_per_m2": -4.33, "asymmetry": 0.43, "isotope": "91Zr", "quadrupole_coupling_size_MHz": 18.4, "highest_NQR_line_MHz": 5.34}, "Mn": {"Vzz_1e21_V_per_m2": 4.62, "asymmetry": 0.0, "isotope": "55Mn", "quadrupole_coupling_size_MHz": 36.9, "highest_NQR_line_MHz": 11.1}, "Sb1": {"Vzz_1e21_V_per_m2": 4.38, "asymmetry": 0.0, "Vzz_axis": "along c (towards a neighbouring Mn)", "isotope": "121Sb", "quadrupole_coupling_size_MHz": 57.4, "highest_NQR_line_MHz": 17.2}, "Sb2": {"Vzz_1e21_V_per_m2": 11.9, "asymmetry": 0.9, "Vzz_axis": "at 62° to its shortest bond (to Zr)", "isotope": "121Sb", "quadrupole_coupling_size_MHz": 156, "highest_NQR_line_MHz": 41.9}}}, "ground_state": {"method": "r²SCAN", "program": "dft", "energy_above_hull_meV_per_atom": 0, "magnetic_order": "antiferromagnetic"}, "notes_on_the_results": {"notes": ["By Löwdin's projections, Sb1's p orbital along the axis of Vzz holds 1.25 electrons, and the two across it 1.25 each on average; Sb2's p orbital along the axis of Vzz holds 1.22 electrons, and the two across it 1.27 each on average. These counts move charge from anions to cations, so they compare only between sites with like neighbours, and to about 0.03 electron. In our tests an imbalance of under 0.2 electron followed the gradient poorly.", "At Zr1, Zr2 and Mn, a coarser mesh of k-points may change the gradient by up to a quarter, or by 0.04 × 10²¹ V/m² where it is small.", "Where the asymmetry is near 1, Vzz's sign and axis say little."]}, "run_times": {"this_property": ["r²SCAN single point with electric field gradients, 2 runs (32 atoms, spin-polarised): 2.8 min (160 k-points) and 3.3 min (72 k-points) on 16 vCPUs (AMD EPYC).", "r²SCAN single point (32 atoms, 160 k-points, spin-polarised): 5.5 min on 16 vCPUs (AMD EPYC).", "Together these used 3.1 vCPU-hours."]}}